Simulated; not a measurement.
{"formula": "PaH2I2", "space_group": "R-3m", "property": "magnetic ground state among collinear orders", "method": {"name": "r²SCAN+rVV10", "program": "dft", "known_error": "On compounds of Ce, Yb and the actinides in our tests, it told rightly whether a magnet has a net moment or is an antiferromagnet in 29 of 41, and gave moments to 30 of 43 that have no magnetic order. Its competing phases and elements may have used any of our builds. Put on one zero, their energies agreed within 0.13 meV per atom in nine of ten, but about one magnetic run in fifty ended in another state."}, "notes": ["The moments are spins alone, and a site's is that within a sphere whose radius is about 0.4 of its atom's shortest bond.", "The values with spin–orbit coupling rest on a further run, with no atom moved and the spins started along c. All the others leave it out.", "The polarisation is averaged over about 0.1 eV.", "Few compounds of Pa have been made, so a missing competing phase is likelier than usual.", "A partly filled 5f shell has several states in r²SCAN, and a calculation can end in one that is up to 0.1 eV per atom above the lowest, with another gap and another ranking of the magnetic orders. In our tests, r²SCAN's volumes for metals with moments on uranium, plutonium or americium ran from 6% too small to 15% too large.", "Without a U, r²SCAN+rVV10 can turn an insulating oxide or halide with moments into a metal.", "r²SCAN+rVV10 can give a metal moments that are too large, or that the real one lacks, and can choose the wrong order."], "caution": "Some of these results are doubtful; see the notes after them.", "values": {"magnetic_order": "ferromagnetic", "kind_of_order_is_decided_in_this_method": false, "net_moment_μB_per_formula_unit": 1.0, "magnetisation_T": 0.1, "site_moments_μB": {"Pa": 0.73}, "spin_polarisation_at_fermi_level_percent": 100, "whole_band_gap_of_the_insulating_spin_eV": 2.58, "with_spin_orbit": {"sizes_of_spin_moments_μB": {"Pa": 0.69}, "net_spin_moment_μB_per_formula_unit": 0.97}, "without_it_on_the_same_k_points": {"sizes_of_spin_moments_μB": {"Pa": 0.73}, "net_spin_moment_μB_per_formula_unit": 1.0}, "list_of_orders": [{"order": "spins opposed in none of the Pa–Pa pairs at 3.86 Å, none at 6.69 Å and all at 9.08 Å", "energy_meV_per_magnetic_atom": 0.0}, {"order": "spins opposed in none of the Pa–Pa pairs at 3.86 Å, none at 6.69 Å and half at 9.08 Å", "energy_meV_per_magnetic_atom": 0.0}, {"order": "parallel spins", "energy_meV_per_magnetic_atom": 0}, {"order": "spins opposed in 1/3 of the Pa–Pa pairs at 3.86 Å, 2/3 at 6.69 Å and 5/6 at 9.08 Å", "energy_meV_per_magnetic_atom": 13.7}]}, "structure": {"cell": {"a": 3.863, "c": 26.404}, "sites": [["Pa", "3a", 0, 0, 0], ["H", "6c", 0, 0, 0.319], ["I", "6c", 0, 0, 0.4229]], "relaxed_in": "r²SCAN+rVV10", "starting_structure": "a calculated one from the Alexandria database"}, "ground_state": {"method": "r²SCAN+rVV10", "program": "dft", "energy_above_hull_meV_per_atom": 0}, "notes_on_the_results": {"notes": ["By their coarse meshes of k-points, the list's energies can be several meV off.", "The moments on protactinium are the spins alone, without the orbital moment, which opposes the spin and is usually as large or larger. The real moments on protactinium, and their order, may be quite different, and in many such metals they vanish.", "The magnetic order is undecided, since the lowest states are too close to rank with confidence. One of them has opposed spins and no net moment, and the values are for another.", "This is the lowest state found from eight collinear starts. The list's distances and energies, per Pa, are from rougher runs with fewer k-points, on the structure relaxed from parallel spins. With the full k-points, and relaxed only where that promised a gain, the best other state lies within 0.1 meV per Pa of it. The list leaves out further states, from +22 up.", "It is a half-metal, with its gap in the minority spin. DFT can miss strong correlation in the 5f bands of protactinium, so the real states at the Fermi level may be quite different.", "Spin–orbit coupling takes the ground state's density of states at the Fermi level from 0.11 to 0.17 per eV per atom."]}}